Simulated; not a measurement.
{"formula": "Ca2ZnFeO6", "space_group": "R-3", "property": "relaxed structure and formation energy", "method": {"name": "r²SCAN+U (U = 2.5 eV on Fe)", "program": "dft", "known_error": "On oxides and halides with a U in our tests, it missed measured formation enthalpies by 0.03 eV per atom and volumes by 1% on average. Its competing phases and elements may have used any of our builds. Put on one zero, their energies agreed within 0.13 meV per atom in nine of ten, but about one magnetic run in fifty ended in another state."}, "notes": ["A learned potential took the relaxation's first steps, and DFT finished it. No distortion of lower symmetry was looked for, except any that an order of spins or orbitals brings, so the crystal may be unstable against one.", "The hull is built from a list of measured and predicted phases of these elements, in the same method. Most of those were relaxed by a learned potential and then loosely by DFT, which in a few left the potential's cell as it was.", "The energies of the metals with a U, and of O₂, F₂ and Cl₂, each have a shift that is fitted to measured formation enthalpies.", "The states at the Fermi level are averaged over about 0.1 eV.", "Through its 9 O, Ca shares faces with 1 Zn and 1 Fe, edges with 6 Ca, 3 Zn and 3 Fe, and corners with 6 Ca. Through its 6 O, Zn shares faces with 2 Ca, edges with 6 Ca, and corners with 6 Fe. Through its 6 O, Fe shares faces with 2 Ca, edges with 6 Ca, and corners with 6 Zn.", "The formation energy is relative to fcc Ca, hcp Zn, Fe's fitted energy and O₂'s fitted energy.", "Our list of phases has no other structure of this formula, so none was compared.", "r²SCAN+U can choose the wrong magnetic order, or give one to a crystal that really has none."], "caution": "Some of these results are doubtful; see the notes after them.", "structure": {"cell": {"a": 5.436, "c": 12.7}, "sites": [["Ca", "6c", 0, 0, 0.2514], ["Zn", "3a", 0, 0, 0], ["Fe", "3b", 0, 0, 0.5], ["O", "18f", 0.0157, 0.4368, 0.2488]], "relaxed_in": "r²SCAN+U (U = 2.5 eV on Fe)", "before_relaxation": {"source": "a calculated one from the Alexandria database", "space_group": "R-3", "cell": {"a": 5.547, "c": 12.874}, "sites": [["Ca", "6c", 0, 0, 0.2519], ["Zn", "3a", 0, 0, 0], ["Fe", "3b", 0, 0, 0.5], ["O", "18f", 0.0151, 0.431, 0.2492]]}}, "values": {"formation_energy_eV_per_atom": -2.016, "energy_above_hull_meV_per_atom": 119, "band_gap_eV": 0.0, "states_at_fermi_level_per_eV_per_atom": 0.41, "unenhanced_sommerfeld_coefficient_mJ_per_K2_per_mol_of_atoms": 0.96, "density_g_per_cm3": 4.56, "volume_Å3_per_atom": 10.83, "magnetic_order": "ferromagnetic", "kind_of_order_is_decided_in_this_method": true, "net_moment_μB_per_formula_unit": 2.0, "dimensions_of_bonding": 3, "is_polar": false, "nearest_neighbours_Å": {"Fe–O": 1.86, "Zn–O": 2.0, "Ca–O": 2.33}, "neighbours": {"Ca": "9 O (3 at 2.33, 3 at 2.62 and 3 at 2.71 Å) [3 more O at 3.11 Å]", "Zn": "6 O at 2.00 Å [ZnO₆ octahedron, angles 86 to 94°]", "Fe": "6 O at 1.86 Å [FeO₆ octahedron]", "O": "1 Fe at 1.86 Å, 1 Zn at 2.00 Å (Fe–O–Zn 157°) and 3 Ca (1 at 2.33, 1 at 2.62 and 1 at 2.71 Å)"}, "shortest_distances_of_other_pairs_Å": {"Ca–Fe": 3.16, "Ca–Zn": 3.19, "Ca–Ca": 3.77, "Zn–Fe": 3.79}, "lowest_mixture_of_other_formulas": [{"formula": "CaFeO3", "space_group": "Pnma", "share_of_atoms": 0.5, "formation_energy_eV_per_atom": -2.231, "structure_is_from": "the Materials Project"}, {"formula": "CaO2", "space_group": "C2/c", "share_of_atoms": 0.3, "formation_energy_eV_per_atom": -2.259, "structure_is_from": "OQMD"}, {"formula": "ZnO", "space_group": "P6_3mc", "share_of_atoms": 0.2, "formation_energy_eV_per_atom": -1.71, "structure_is_from": "the Materials Project"}], "energy_above_that_mixture_meV_per_atom": 119}, "notes_on_the_results": {"notes": ["Occupations of the d shells' natural orbitals, out of 1 for each spin, with U = 2.5 eV on Fe: Fe, majority 0.99 × 3, 0.74 × 2 and minority 0.40 × 2, 0.20, 0.19 × 2.", "The electrons with a U may settle in several states, and this is the lowest that a search found in this cell.", "The crystal comes out as a metal with its U, which suits insulators: a U favours moments, and an order of charges or orbitals that would open a gap can be missed."]}, "run_times": {"relaxation_and_ground_state": ["The learned potential PET-OMat, first guess at the structure, which DFT may not use (10 atoms): 9 s on 4 vCPUs (AMD EPYC).", "r²SCAN+U single point, 18 runs (10 atoms): from 7 s (4×4×4 k-mesh, spin-polarised, light settings) to 24 s (98 k-points, spin-polarised) on 4 vCPUs (AMD EPYC), summing to 4.8 min.", "r²SCAN+U single point, 15 runs (spin-polarised): from 6 s (10 atoms, 400 k-points, light settings) to 2.6 min (40 atoms, 256 k-points) on 16 vCPUs (AMD EPYC), summing to 7.2 min.", "r²SCAN+U search for the lowest filling of the orbitals, 2 runs (10 atoms, 3×3×3 k-mesh, spin-polarised, light settings): 7 to 9 s each on 4 vCPUs (AMD EPYC).", "r²SCAN+U relaxation, 3 runs (spin-polarised): from 16 s (10 atoms, 7×7×7 k-mesh, 6 steps) to 2.1 min (40 atoms, 112 k-points, 8 steps) on 16 vCPUs (AMD EPYC), summing to 3.1 min.", "r²SCAN+U single point with band energies, 3 runs (10 atoms, 1,024 k-points, spin-polarised): from 15 s (bands at 15 k-points) to 34 s (bands at 391 k-points) on 16 vCPUs (AMD EPYC), summing to 69 s.", "Together these used 3.4 vCPU-hours."]}}